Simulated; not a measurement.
{"formula": "La6SbAs3Se2", "space_group": "C2/m", "property": "electric field gradients and quadrupole couplings", "method": {"name": "r²SCAN+rVV10", "program": "dft", "known_error": "In our tests on 74 crystals, 83 quadrupole couplings of various elements lay typically 10% from the measured ones, and within 25% four times in five, though small ones can be far off."}, "notes": ["The gradients are for atoms at rest. Vzz is the tensor's principal value of largest size. A coupling is the size of eQVzz/h, for the isotope's tabulated quadrupole moment Q (Stone, IAEA, INDC(NDS)-0833, 2021). A site's number counts its element's sites in the structure's order.", "Spin–orbit coupling is left out, which can move the gradients at and beside Sb. In our tests it moved some heavy elements' by next to nothing, and Bi's in Bi₂Se₃ by over half."], "caution": "Some of these results are doubtful; see the notes after them.", "values": {"sites": {"La1": {"Vzz_1e21_V_per_m2": -5.01, "asymmetry": 0.06, "isotope": "139La", "quadrupole_coupling_size_MHz": 24.9, "highest_NQR_line_MHz": 5.34}, "La2": {"Vzz_1e21_V_per_m2": -4.84, "asymmetry": 0.06, "isotope": "139La", "quadrupole_coupling_size_MHz": 24.1, "highest_NQR_line_MHz": 5.17}, "Sb": {"Vzz_1e21_V_per_m2": -1.64, "asymmetry": 0.05, "isotope": "121Sb", "quadrupole_coupling_size_MHz": 21.5, "highest_NQR_line_MHz": 6.46}, "As1": {"Vzz_1e21_V_per_m2": -0.84, "asymmetry": 0.4, "Vzz_axis": "at 39° to its shortest bond (to La)", "isotope": "75As", "quadrupole_coupling_size_MHz": 6.32, "highest_NQR_line_MHz": 3.24}, "As2": {"Vzz_1e21_V_per_m2": 0.59, "asymmetry": 0.91, "Vzz_axis": "at 54° to its shortest bond (to La)", "isotope": "75As", "quadrupole_coupling_size_MHz": 4.45, "highest_NQR_line_MHz": 2.52}, "Se": {"Vzz_1e21_V_per_m2": null}}}, "structure": {"cell": {"a": 7.588, "b": 13.148, "c": 7.616, "beta": 109.35}, "sites": [["La", "4i", 0.2512, 0, 0.7391], ["La", "8j", 0.2437, 0.3309, 0.7389], ["Sb", "2a", 0, 0, 0], ["As", "2d", 0, 0.5, 0.5], ["As", "4h", 0, 0.1654, 0.5], ["Se", "4g", 0, 0.3332, 0]], "relaxed_in": "r²SCAN+rVV10", "starting_structure": "a calculated one from the Alexandria database"}, "ground_state": {"method": "r²SCAN+rVV10", "program": "dft", "energy_above_hull_meV_per_atom": 8, "magnetic_order": "none"}, "notes_on_the_results": {"notes": ["In 10²¹ V/m², Vzz comes out as +0.2 (asymmetry 0.14) at Se. That isn't given as a value, since it changes much with the k-points.", "By Löwdin's projections, As1's p orbital along the axis of Vzz holds 1.32 electrons, and the two across it 1.32 each on average; As2's p orbital along the axis of Vzz holds 1.32 electrons, and the two across it 1.32 each on average. These counts move charge from anions to cations, so they compare only between sites with like neighbours, and to about 0.03 electron. In our tests an imbalance of under 0.2 electron followed the gradient poorly.", "At La1, La2 and Sb, a coarser mesh of k-points may change the gradient by up to a quarter, or by 0.04 × 10²¹ V/m² where it is small.", "Where the asymmetry is near 1, Vzz's sign and axis say little."]}, "run_times": {"this_property": ["r²SCAN+rVV10 single point with electric field gradients, 2 runs (12 atoms): 18 s (294 k-points) and 31 s (576 k-points) on 16 vCPUs (AMD EPYC).", "r²SCAN+rVV10 single point (12 atoms, 294 k-points): 32 s on 16 vCPUs (AMD EPYC).", "Together these used 22 vCPU-minutes."]}}